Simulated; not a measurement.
{"formula": "RbH2AsO3Se", "space_group": "Cm", "property": "effective masses", "method": {"name": "r²SCAN without spin–orbit coupling or phonons, as the bare bands' conductivity masses, averaged over each edge's carriers at 300 K", "program": "The DFT code and BoltzTraP2 26.3.1", "known_error": "We have no test on bands as narrow as its holes', whose masses depend strongly on the functional, and whose real carriers often hop as small polarons, while in our tests the electrons' masses of 12 semiconductors were 8% off HSE06's."}, "notes": ["A carrier's mass is the harmonic mean over directions.", "The distance to the next band is the least at one k-point, among the states within 0.1 eV of the edge.", "Coordinates of k are in the reciprocal axes of the conventional cell.", "The remaining notes are on the crystal's structure and ground state.", "The gap in r²SCAN is typically 20 to 30% too narrow, by our tests."], "values": {"electron_mass_mₑ": 0.58, "electron_masses_by_direction_mₑ": {"at 9° from c": 0.39, "along b": 0.75, "at 9° from the normal to the bc plane": 0.79}, "electron_density_of_states_mass_mₑ": 0.58, "effective_density_of_conduction_states_at_300_K_per_cm3": 1.1e+19, "conduction_bottom_at": "Γ", "distance_to_the_next_conduction_band_eV": 2.39, "hole_mass_mₑ": 4.8, "hole_masses_by_direction_mₑ": {"at 5° from a": 3.4, "along b": 3.6, "at 5° from the normal to the ab plane": 20}, "hole_density_of_states_mass_mₑ": 10, "effective_density_of_valence_states_at_300_K_per_cm3": 8.3e+20, "valence_top_at": "zone-boundary point k = (0, 0, 0.5)", "distance_to_the_next_valence_band_eV": 0.0}, "structure": {"cell": {"a": 6.851, "b": 6.633, "c": 6.299, "beta": 108.3}, "sites": [["Rb", "2a", 0, 0, 0], ["H", "4b", 0.1656, 0.1934, 0.6051], ["As", "2a", 0.4931, 0, 0.5121], ["O", "2a", 0.2473, 0, 0.5084], ["O", "4b", 0.1111, 0.3003, 0.6863], ["Se", "2a", 0.5506, 0, 0.1829]], "relaxed_in": "r²SCAN", "starting_structure": "a calculated one from the Alexandria database"}, "ground_state": {"method": "r²SCAN", "program": "dft", "energy_above_hull_meV_per_atom": 0, "magnetic_order": "none"}, "run_times": {"this_property": ["r²SCAN single point with band energies (8 atoms, 75 k-points, bands at 117 k-points): 11 s on 4 vCPUs (AMD EPYC).", "r²SCAN single point with band energies, 4 runs (8 atoms, 75 k-points): from 9 s (bands at 298 k-points) to 19 s (bands at 320 k-points) on 16 vCPUs, summing to 55 s.", "BoltzTraP2, band interpolation and Boltzmann transport (8 atoms, 3 bands, 638 irreducible k-points): 7 s on 4 vCPUs (AMD EPYC).", "Together these used 16 vCPU-minutes."]}}